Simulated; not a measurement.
{"formula": "AuSe2", "space_group": "P2_1/m", "property": "plasma frequency and Fermi velocity", "method": {"name": "r²SCAN", "program": "The DFT code and BoltzTraP2 26.3.1", "known_error": "In our tests on 28 metals, its plasma frequencies missed the measured ones by 13% in the median and were mostly too high, most of all in the magnets Fe and FeSn, at 1.7 and 2.6 times the measured."}, "notes": ["BoltzTraP2 interpolated the bands from 545 irreducible k-points. The sums over the Fermi surface are at 300 K, without spin–orbit coupling. The plasma frequency is Drude's, unscreened. All electrons are taken to have one mean free path λ, which isn't calculated. Correlations that make electrons heavier are left out."], "caution": "Some of these results are doubtful; see the notes after them.", "structure": {"cell": {"a": 4.458, "b": 7.817, "c": 8.273, "beta": 92.15}, "sites": [["Au", "2a", 0, 0, 0], ["Au", "2e", 0.409, 0.25, 0.6476], ["Se", "2e", 0.3335, 0.25, 0.9436], ["Se", "2e", 0.4149, 0.25, 0.3482], ["Se", "4f", 0.081, 0.0074, 0.3003]], "relaxed_in": "r²SCAN", "starting_structure": "a calculated one, made by putting other elements into a structure from the Materials Project or the Crystallography Open Database and relaxing it with the learned potential PET-OMat"}, "values": {"plasma_frequency_eV": 0.75, "rms_fermi_velocity_1e5_m_per_s": 3.51, "resistivity_times_mean_free_path_1e-16_ohm_m2": 318, "lowest_plasma_frequency_eV": 0.69, "highest_plasma_frequency_eV": 0.84, "resistivity_times_mean_free_path_along_best_axis_1e-16_ohm_m2": 278, "resistivity_times_mean_free_path_along_worst_axis_1e-16_ohm_m2": 350}, "ground_state": {"method": "r²SCAN", "program": "dft", "energy_above_hull_meV_per_atom": 30, "magnetic_order": "none"}, "notes_on_the_results": {"notes": ["The plasma frequency is 0.84 eV at 12° from c, 0.71 along b and 0.69 at 12° from the normal to the bc plane, with a root mean square of 0.75. On their own k-mesh, these sums have 0.042 states per eV and atom at the Fermi level.", "The resistivity times λ is 278 × 10⁻¹⁶ Ω m² at 16° from c, 337 along b and 350 at 16° from the normal to the bc plane, with a harmonic mean of 318.", "In this method it has few carriers, whose number rests on a slight overlap of the bands, so these figures are only rough."]}, "run_times": {"this_property": ["r²SCAN single point with band energies, 5 runs (12 atoms, 160 k-points): from 15 s (bands at 84 k-points) to 34 s (bands at 545 k-points) on 16 vCPUs (AMD EPYC), summing to 1.9 min.", "BoltzTraP2, band interpolation and Boltzmann transport, 3 runs (12 atoms, 4 bands): from 3 s (84 irreducible k-points) to 4 s (545 irreducible k-points) on 4 vCPUs (AMD EPYC), summing to 11 s.", "Together these used 32 vCPU-minutes."]}}